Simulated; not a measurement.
{"formula": "AgPbICl2", "space_group": "P2_1/m", "property": "refractive index and optical absorption", "method": {"name": "r²SCAN+rVV10 by independent particles, moved to HSE06's gap, without excitons, local fields, phonons or spin–orbit coupling", "program": "dft", "known_error": "In our tests on 54 crystals with direct gaps over 1.2 eV, it missed the refractive index measured below the gap by 3% on average, while Abbe numbers were about a quarter too high, and absorption near the edge was often only half the measured."}, "notes": ["Local fields would lower the index and the absorption most for light polarised perpendicular to its layers. In our tests on four layered semiconductors, that index less the one within the layers was 0.2 to 0.6 too high, so a large birefringence may be half the real one, and a small one many times too small or of the wrong sign. If p, d or f levels of Pb and I form a band edge, spin–orbit coupling mixes them, which can shrink the spread between polarisations.", "The onsets share the error of HSE06's gap. In our tests on 56 compounds of Tl, Pb or Bi, HSE06 without spin–orbit coupling missed the measured gap by 0.5 eV on average, and was usually too wide.", "If this is a halide perovskite, its gap with the coupling is far too narrow: in our tests by 0.5 eV with germanium, and in static cubic cells by 1.1 to 2.1 with tin and 1.5 with lead.", "Coordinates of k are in the reciprocal axes of the conventional cell.", "The remaining notes are on the crystal's structure and ground state.", "r²SCAN+rVV10 puts Cu's and Ag's filled d levels too high, so such a compound's gap is typically 1 to 2 eV too narrow, and can close.", "With spin–orbit coupling a gap in r²SCAN+rVV10 is usually too narrow, so it needn't be nearer the real one than the gap without."], "caution": "Some of these results are doubtful; see the notes after them.", "structure": {"cell": {"a": 7.699, "b": 4.31, "c": 8.818, "beta": 95.99}, "sites": [["Ag", "2e", 0.05, 0.25, 0.3985], ["Pb", "2e", 0.3436, 0.25, 0.8139], ["I", "2e", 0.7165, 0.25, 0.533], ["Cl", "2e", 0.3951, 0.25, 0.1259], ["Cl", "2e", 0.8875, 0.25, 0.1269]], "relaxed_in": "r²SCAN+rVV10", "starting_structure": "a calculated one from the Alexandria database"}, "values": {"refractive_index_at_long_wavelengths": 2.22, "electronic_permittivity": 4.91, "refractive_index_at_589_nm": 2.33, "refractive_index_at_589_nm_by_polarisation": {"nearly perpendicular to the ab plane": 2.25, "at 4° from a": 2.36, "along b": 2.37}, "birefringence_at_long_wavelengths": 0.094, "birefringence_at_589_nm": 0.119, "abbe_number": 14, "onset_of_direct_absorption_at_1_per_μm_eV": 2.95, "onset_above_band_gap_eV": 0.06, "onset_of_direct_absorption_at_10_per_μm_eV": 3.56, "direct_absorption_at_589_nm_per_μm": 0, "efficiency_of_an_ideal_solar_cell_0.5_μm_thick_by_direct_absorption_percent": 5.0}, "ground_state": {"method": "r²SCAN+rVV10", "program": "dft", "energy_above_hull_meV_per_atom": 53, "magnetic_order": "none"}, "notes_on_the_results": {"notes": ["Every transition is moved up by 0.59 eV, which makes the least direct gap 2.90 eV, as in HSE06. That is also its band gap, to within 0.02 eV.", "The transition across r²SCAN+rVV10's least direct gap, at the zone-boundary point k = (0, 0, 0.5), is allowed: its Kane energy 2|p|²/m is 1.54 eV, as a mean over polarisations.", "Some polarisation reaches 1 per μm at 2.90 eV, and at 3.60 eV all of them do, a spread of 0.70 eV. The first polarisation lies along b and the last at 16° from c, 90° apart.", "Up to 10 eV, the mean ε₂, smoothed by 0.1 eV, has peaks of 7.5 at 6.3 eV and 3.5 at 9.3 eV.", "Sunlight (AM1.5G) offers 2.5 mA/cm² above the band gap of 2.89 eV, of which a film 500 nm thick on a mirror, with no reflection at its front, absorbs 2.1. With only the radiative loss of a perfect absorber with that gap, a film's efficiency would be 5.0%.", "Spin–orbit coupling, which is left out, narrows the least direct gap by 0.44 eV, and may move the onsets by as much. The Abbe number would be lower, with the edge so near to blue light. A solar cell's efficiency could be far from this one."]}, "run_times": {"this_property": ["HSE06 single point with band energies (10 atoms, 36 k-points, bands at 3 k-points): 43 s on 16 vCPUs (Intel Xeon).", "r²SCAN+rVV10 single point with independent-particle optics (10 atoms, 60 k-points, 30-point k-mesh for the optics, 116 bands, k·p interpolation between the k-points): 70 s on 4 vCPUs (Intel Xeon).", "r²SCAN+rVV10 single point with independent-particle optics (10 atoms, 60 k-points, 1 k-point for the optics, 20 empty bands): 37 s on 4 vCPUs (Intel Xeon).", "Together these used 19 vCPU-minutes."]}}